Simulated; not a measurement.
{"formula": "Ni5P2", "space_group": "P6_3cm", "property": "electron–phonon coupling and superconductivity", "method": {"name": "An attempt at harmonic phonons and their coupling to the electrons by linear response in PBEsol, without spin–orbit coupling", "program": "dft", "known_error": "In our tests on 33 superconductors, which were without spin–orbit coupling, it missed the measured transition temperatures by a factor of about two on average, and 19 values of λ that are inferred from experiment by a factor of 1.4."}, "notes": ["It's in PBEsol since the DFT code's linear response in r²SCAN, as we've set it up, could have outlasted the time that we give a run."], "structure": {"cell": {"a": 6.515, "c": 12.131}, "sites": [["Ni", "2a", 0, 0, 0], ["Ni", "4b", "1/3", "2/3", 0.1385], ["Ni", "6c", 0.2332, 0, 0.1727], ["Ni", "6c", 0.3085, 0, 0.3804], ["Ni", "6c", 0.3826, 0, 0.7702], ["Ni", "6c", 0.383, 0, 0.9892], ["P", "2a", 0, 0, 0.3093], ["P", "4b", "1/3", "2/3", 0.3398], ["P", "6c", 0.3252, 0, 0.5734]], "relaxed_in": "r²SCAN", "starting_structure": "a calculated one from the Materials Project"}, "values": {"electron_phonon_coupling_lambda": null, "superconducting_temperature_K": null}, "ground_state": {"method": "r²SCAN", "program": "dft", "energy_above_hull_meV_per_atom": 17, "magnetic_order": "none"}, "notes_on_the_results": {"notes": ["No value is given. In PBEsol it has an imaginary harmonic phonon, of 12.3i meV at Γ. The crystal may distort, or be held by its atoms' own motion, or the functional may be wrong. In that phonon, Ni has 77% of the atoms' mean square displacement and P 23%. That displacement is 76% in the plane of a and b and 24% along c. Of the mean square motion between Ni and its nearest neighbours (Ni and P), 8% is along the bonds and the rest across them. For the linear response, the crystal was first relaxed again in PBEsol, where its volume is 1.1% smaller."]}, "run_times": {"this_property": ["PBEsol single point (42 atoms, 32 k-points): 49 s on 4 vCPUs (Intel Xeon).", "PBEsol single point (42 atoms, 256 k-points): 16 s on 16 vCPUs (AMD EPYC).", "PBEsol relaxation (42 atoms, 108 k-points, 5 steps): 20 s on 16 vCPUs (AMD EPYC).", "PBEsol DFPT electron–phonon coupling with its ground state, Boltzmann resistivity and Eliashberg equations, stopped early after an imaginary phonon (42 atoms, 108 k-points, 4-point q-mesh): 43 min on 60 vCPUs (Intel Xeon).", "Together these used 44 vCPU-hours."]}}